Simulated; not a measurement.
{"formula": "CsMnAmSe3", "space_group": "Cmcm", "property": "magnetic ground state among collinear orders", "method": {"name": "r²SCAN+rVV10", "program": "dft", "known_error": "On compounds of Ce, Yb and the actinides in our tests, it told rightly whether a magnet has a net moment or is an antiferromagnet in 29 of 41, and gave moments to 30 of 43 that have no magnetic order."}, "notes": ["The moments are spins alone, and a site's is that within a sphere whose radius is about 0.4 of its atom's shortest bond.", "A label such as Se1 counts that element's sites, in the structure's order.", "The values with spin–orbit coupling rest on a further run, with no atom moved and the spins started along c. All the others leave it out.", "Nearly all the compounds of Am from which the hull is built are copies of like elements' compounds, so a missing competing phase is likelier than usual.", "A partly filled 5f shell has several states in r²SCAN, and a calculation can end in one that is up to 0.1 eV per atom above the lowest, with another gap and another ranking of the magnetic orders. In our tests against measurement, r²SCAN bound trivalent americium too weakly, by about 0.8 eV for each Am atom, and tetravalent by 0.4. So it can make americium divalent where it really isn't.", "The moments on americium are the spins alone, without the orbital moment. In trivalent americium, the usual kind, the orbital moment cancels the spin, so americium may really have no moment.", "r²SCAN puts the filled 5f levels of americium too high and the empty ones too low, so the real gap may be much wider than r²SCAN's."], "caution": "Some of these results are doubtful; see the notes after them.", "structure": {"cell": {"a": 4.289, "b": 15.556, "c": 11.255}, "sites": [["Cs", "4c", 0, 0.2604, 0.25], ["Mn", "4c", 0, 0.5387, 0.25], ["Am", "4a", 0, 0, 0], ["Se", "4c", 0, 0.9471, 0.25], ["Se", "8f", 0, 0.3798, 0.5605]], "relaxed_in": "r²SCAN+rVV10", "starting_structure": "a guess, made by putting other elements into another crystal's structure, with its cell estimated from like compounds, by learned potentials and a fit to DFT's volumes"}, "values": {"magnetic_order": "antiferromagnetic", "kind_of_order_is_decided_in_this_method": true, "net_moment_μB_per_formula_unit": 0.0, "site_moments_μB": {"Mn": [4.11, -4.11], "Am": [5.98, -5.98], "Se1": [0.05, -0.05]}, "with_spin_orbit": {"sizes_of_spin_moments_μB": {"Mn": 4.12, "Am": 5.74}}, "without_it_on_the_same_k_points": {"sizes_of_spin_moments_μB": {"Mn": 4.11, "Am": 5.98}}, "list_of_orders": [{"order": "spins opposed in half of the Am–Mn pairs at 3.61 Å, all of the Mn–Mn pairs at 4.28 Å, none of the Am–Am pairs at 5.67 Å, all of the Mn–Mn pairs at 5.82 Å and all of the Am–Mn pairs at 7.68 Å", "energy_meV_per_magnetic_atom": -6.0}, {"order": "the ground state's order (spins opposed in half of the Am–Mn pairs at 3.61 Å, all of the Mn–Mn pairs at 4.28 Å, none of the Am–Am pairs at 5.67 Å, all of the Mn–Mn pairs at 5.82 Å and none of the Am–Mn pairs at 7.68 Å)", "energy_meV_per_magnetic_atom": -5.9}, {"order": "spins opposed in half of the Am–Mn pairs at 3.61 Å, all of the Mn–Mn pairs at 4.28 Å, all of the Am–Am pairs at 5.67 Å, all of the Mn–Mn pairs at 5.82 Å and half of the Am–Mn pairs at 7.68 Å", "energy_meV_per_magnetic_atom": -3.2}, {"order": "parallel spins", "energy_meV_per_magnetic_atom": 0}, {"order": "Am opposed to Mn (spins opposed in all of the Am–Mn pairs at 3.61 Å, none of the Mn–Mn pairs at 4.28 Å, none of the Am–Am pairs at 5.67 Å, none of the Mn–Mn pairs at 5.82 Å and all of the Am–Mn pairs at 7.68 Å)", "energy_meV_per_magnetic_atom": 24}]}, "ground_state": {"method": "r²SCAN+rVV10", "program": "dft", "energy_above_hull_meV_per_atom": 19}, "notes_on_the_results": {"notes": ["By their coarse meshes of k-points, the list's energies can be several meV off.", "Spins are opposed in half of the Am–Mn pairs at 3.59 Å and in all of the Am–Am pairs at 4.29 Å. The pairs that Se bridges at over 140° are Am–Se–Am at 5.63 Å (147°), all parallel.", "This is the lowest state found from 11 collinear starts. The list's distances and energies, per Mn or Am atom, are from rougher runs with fewer k-points, on the structure relaxed from parallel spins. With the two compared states relaxed and with the full k-points, this state lies 11.7 meV per Mn or Am atom below parallel spins. The order that is lowest in the list has no final run to set against this one, so the pattern of the opposed spins is in doubt. The list leaves out further states, from +0.6 up.", "In its magnetic order, a distortion strains the crystal by up to 0.3% and shifts atoms by up to 0.04 Å, which is averaged out in the structure that is given. Before that averaging, Am has 6 Se (2 at 2.89, 2 at 2.93 and 2 at 2.96 Å).", "The ground state's band edges weren't searched for again with spin–orbit coupling, so its gap with that may be too wide."]}}